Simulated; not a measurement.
{"formula": "SrIrSi", "space_group": "P2_13", "property": "Mössbauer parameters", "of": {"nucleus": "193Ir"}, "method": {"name": "r²SCAN", "program": "dft", "known_error": "These runs use's own PAW data, which differ from the ground state's."}, "notes": ["Spin–orbit coupling is left out, which can move the gradients at and beside Ir. In our tests it moved some heavy elements' by next to nothing, and Bi's in Bi₂Se₃ by over half."], "structure": {"cell": {"a": 6.479}, "sites": [["Sr", "4a", 0.1098, 0.1098, 0.1098], ["Ir", "4a", 0.8382, 0.8382, 0.8382], ["Si", "4a", 0.4028, 0.4028, 0.4028]], "relaxed_in": "r²SCAN", "starting_structure": "a calculated one from the Alexandria database"}, "values": {"sites": {"Ir": {"isomer_shift_mm_per_s": 1.63, "quadrupole_splitting_mm_per_s": 4.0, "Vzz_1e21_V_per_m2": 25.9, "asymmetry": 0, "Vzz_axis": "along ⟨111⟩"}}}, "ground_state": {"method": "r²SCAN", "program": "dft", "energy_above_hull_meV_per_atom": 33, "magnetic_order": "none"}, "notes_on_the_results": {"notes": ["The parameters are for atoms at rest. Velocities are for the γ ray of 73 keV. The splitting has the sign of eQVzz, for the ground level's tabulated quadrupole moment Q of +751 mb (Stone, IAEA, INDC(NDS)-0833, 2021).", "By Löwdin's projections in the DFT code, Ir's d orbitals hold 8.23 electrons, and dxy + dx²−y² − (dxz + dyz)/2 − dz² is −0.31, with z along the axis of Vzz. These counts move charge from anions to cations, so they compare only between sites with like neighbours, and to about 0.03 electron. A positive imbalance makes Vzz more positive, but uneven p orbitals, which aren't counted, often outweigh it.", "The isomer shift is against Ir metal, from the density at the nucleus by a straight line that is fitted to the measured shifts of 7 sites. So few sites make the known error itself unsure, and five of them are complex ions, which we calculated in salts of our own choice.", "The remaining notes are on the crystal's structure and ground state.", "The crystal lies 33 meV per atom above another structure of this formula, one from OQMD in space group P4/nmm."]}, "run_times": {"this_property": ["r²SCAN single point with electric field gradients (12 atoms, 686 k-points): 22 s on 4 vCPUs (Intel Xeon).", "r²SCAN single point with electric field gradients on a coarser k-mesh as a check (12 atoms, 432 k-points): 17 s on 4 vCPUs (Intel Xeon).", "r²SCAN single point (12 atoms, 432 k-points): 29 s on 4 vCPUs (AMD EPYC).", "Together these used 4.5 vCPU-minutes."]}}